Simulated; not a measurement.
{"formula": "Y6CrGe2S14", "space_group": "P1", "property": "magnetic ordering temperature, exchange couplings and magnons", "method": {"name": "r²SCAN linear response, with a classical Monte Carlo", "program": "The DFT code and UppASD 6.0.2"}, "notes": ["The spins are turned slightly, with all the electrons free to relax, and the energy is mapped on E = −Σ J e·e over pairs of unit vectors, so a positive J favours parallel spins.", "The magnons are from linear spin-wave theory without anisotropy.", "The Curie–Weiss temperature is much rougher than an ordering temperature, and can have the wrong sign where couplings compete.", "A coupling's neighbours are the number of such pairs that an atom of its first site has, on average.", "With the same couplings, quantum spins S would have mean-field and Curie–Weiss temperatures (S + 1)/S times as large as these classical ones.", "The remaining notes are on the crystal's structure and ground state.", "r²SCAN can choose the wrong magnetic order, or give one to a crystal that really has none."], "caution": "Some of these results are doubtful; see the notes after them.", "values": {"neel_temperature_K": 4.7, "mean_field_temperature_K": 18, "curie_weiss_temperature_K": -17, "model_keeps_the_order": true, "magnon_bandwidth_meV": 2.4, "fastest_magnon_speed_km_per_s": 2.0, "slowest_magnon_speed_km_per_s": 0.3, "mean_spins_with_what_they_induce_μB": {"Cr": 3.99}, "chief_couplings": [{"pair": "Cr–Cr", "distance_Å": 5.9, "neighbours": 2, "spins": "opposed", "J_meV": -2.2}, {"pair": "Cr–Cr", "distance_Å": 9.68, "neighbours": 2, "spins": "opposed", "J_meV": -0.05}, {"pair": "Cr–Cr", "distance_Å": 9.78, "neighbours": 2, "spins": "parallel", "J_meV": 0.08}]}, "structure": {"cell": {"a": 5.9, "b": 9.682, "c": 9.78, "alpha": 60.57, "beta": 89.5, "gamma": 89.98}, "sites": [["Y", "1a", 0, 0, 0], ["Y", "1a", 0.0004, 0.9202, 0.5783], ["Y", "1a", 0.0026, 0.4939, 0.0763], ["Y", "1a", 0.5039, 0.362, 0.8505], ["Y", "1a", 0.5087, 0.2763, 0.4364], ["Y", "1a", 0.5094, 0.779, 0.3577], ["Cr", "1a", 0.3128, 0.1412, 0.2108], ["Ge", "1a", 0.4225, 0.8067, 0.8828], ["Ge", "1a", 0.9317, 0.47, 0.5489], ["S", "1a", 0.0657, 0.2926, 0.9568], ["S", "1a", 0.0815, 0.2363, 0.3593], ["S", "1a", 0.0822, 0.8984, 0.3154], ["S", "1a", 0.2633, 0.7144, 0.1184], ["S", "1a", 0.2648, 0.0436, 0.7412], ["S", "1a", 0.265, 0.6601, 0.7917], ["S", "1a", 0.3034, 0.4736, 0.5462], ["S", "1a", 0.5479, 0.3837, 0.118], ["S", "1a", 0.5502, 0.0424, 0.0682], ["S", "1a", 0.5648, 0.983, 0.476], ["S", "1a", 0.7718, 0.233, 0.6918], ["S", "1a", 0.7723, 0.6196, 0.6365], ["S", "1a", 0.7761, 0.5615, 0.3134], ["S", "1a", 0.795, 0.8029, 0.8873]], "relaxed_in": "r²SCAN", "starting_structure": "a calculated one from the Alexandria database"}, "ground_state": {"method": "r²SCAN", "program": "dft", "energy_above_hull_meV_per_atom": 16, "magnetic_order": "antiferromagnetic"}, "notes_on_the_results": {"notes": ["In this calculation it is an insulator.", "All of one atom's couplings add up to: Cr +4.58 meV. In such a sum each counts as positive where it favours this order. The model fades them out between 7 and 14 Å, and each sum is of the faded ones, though the chief couplings are given whole. In the model, parallel spins lie 4.5 meV per spin above this order, with the structure held.", "In the model this order is stable against every small turn, so no spiral, canting or other order lies lower.", "In one direction its order has next to no stiffness, since its layers or chains are hardly coupled or since couplings cancel, and a lone layer or chain of such spins never quite orders. So the Monte Carlo's figure is only an estimate: the temperature at which the order spreads across the finite sample that was simulated, or across one of its layers. Whether and where the real crystal orders would depend on its anisotropy and on quantum fluctuations, which are left out.", "The response is on a k-mesh of 36 points, with a smearing of 0.05 eV.", "For Cr, Mn, Fe and Ni, r²SCAN's couplings are usually too strong (judging by Alaei et al., arXiv:2504.15764). Classical spins order too low, which partly hides that in the temperature.", "The remaining notes are on the crystal's structure and ground state.", "The crystal's relaxation began in space group P3 with 23 atoms in the primitive cell, and didn't keep that symmetry.", "Without a U, the gap in r²SCAN of a compound with moments on an open d shell can be several times too narrow."]}, "run_times": {"this_property": ["r²SCAN single point (46 atoms, 3×3×3 k-mesh, spin-polarised, light settings): 27 s on 16 vCPUs (AMD EPYC).", "r²SCAN single point with exchange couplings (46 atoms, 36 k-points, spin-polarised): 15 min on 60 vCPUs (Intel Xeon).", "UppASD, classical Heisenberg Monte Carlo temperature scan with the model's ground state and spin waves (2 spins and 22 couplings per cell, supercells of some thousands of spins): 94 s on 2 vCPUs (AMD EPYC).", "Together these used 15 vCPU-hours."]}}